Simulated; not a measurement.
{"material": "amorphous SiO₂/largely crystalline HfO₂ with an oxide layer of 50% Dy and 50% Gd", "family": "dipole layers between amorphous silica and largely crystalline hafnia", "design": {"dopant": "Dy", "codopant": "Gd", "share": 50}, "added_cations_1e14_per_cm2": {"Dy": 3.63, "Gd": 3.63}, "method": "Learned potentials made this structure. NEP89 quenched the two films, and PET-MAD relaxed them, and then, with every mass set to 25 u, melted the middle of the stack at 5000 K, held it at 3200 K for 4.5 ps, cooled it to 1400 K in 9 ps and then to 100 K, and relaxed it. r²SCAN in VASP at 420 eV (PAW, Γ point, dipole correction) then relaxed it for up to 12 steps, towards 0.12 eV/Å. Atoms tagged 0 stayed where the potentials put them, and those tagged 2 moved as one body. A threshold shift is the vacuum step of a blank, which is the same stack with a layer of HfO₂, less this stack's. The learned potential is poor for open 4f shells, so it melted Y in place of Dy, and only the DFT relaxation tells the two apart. There Dy is trivalent, with its 4f electrons held in the core, so their levels are left out of the gap. The learned potential is poor for open 4f shells, so it melted Y in place of Gd, and only the DFT relaxation tells the two apart. There Gd is trivalent, with its 4f electrons held in the core, so their levels are left out of the gap. Our DFT code has no PAW file of Eu, Gd or Yb with 4f in the core, so VASP calculated these cells. The undoped ones are our DFT code's.", "check_against_measurements": "This method missed its check: for six elements, differences between mean shifts were 0.32 V off, where 0.25 was allowed and predicting no change gives 0.44. That supports a large change's direction, and not its size. The other quantities are unchecked. Measured with Dy alone, in other stacks: about −0.25 V from a 1 nm cap, of which an unknown share reached the interface (Van Elshocht et al., Journal of Vacuum Science and Technology B 27, 209, 2009). Measured with Gd alone, in other stacks: about −0.35 V from a cap of unknown dose, though +0.11 V without the gate's silicon overlayer (Caraveo-Frescas et al., Applied Physics Letters, 2012).", "limits": "There is no silicon channel, gate metal or fixed charge, and the layer was put at the interface by hand. The potentials have no explicit long-range electrostatics. PET-MAD's energies favour large dipoles more than r²SCAN's do, so it probably exaggerates differences between layers. The slab's free faces can set its gap. The melt's height is fixed by an assumed volume for each oxide, which the added thickness mostly repeats.", "note": "This is one small glass. Its step scatters from glass to glass by 0.6 to 1.2 V, depending on the layer, so only the mean of many is a prediction. A state's shares are of its weight inside VASP's PAW spheres, and another division would give other shares.", "caution": "Some of these results are doubtful; see the notes after them.", "zero_of_the_shifts": "The blank only adds HfO₂ to HfO₂, which should shift nothing, yet its vacuum step lies 0.26 ± 0.05 V from that of the stack with no layer, for an unknown cause. So the zero of these shifts is unsure by about that much, and those from the blank were mostly more negative than the measured ones.", "threshold_shift_of_all_cells_V": {"mean": -0.397, "standard_error": 0.07, "cells": 128, "mean_from_the_stack_with_no_layer": -0.133}, "r2SCAN": {"vacuum_step_hafnia_less_silica_eV": -0.777, "slab_gap_eV": 4.368, "highest_filled_state_shares": {"Si": 0.0, "O": 0.92, "Hf": 0.05, "Gd": 0.01, "Dy": 0.01}, "lowest_empty_state_shares": {"Si": 0.0, "O": 0.14, "Hf": 0.86, "Gd": 0.0, "Dy": 0.0}, "threshold_shift_V": 0.155, "largest_force_left_eV_per_angstrom": 0.577, "dopants": {"Dy": {"effective_coordination_number": 5.43, "oxygen_bond_angstrom": 2.266, "share_of_its_oxygens_on_Si": 0.35, "share_of_its_oxygens_on_Hf": 0.85}, "Gd": {"effective_coordination_number": 5.61, "oxygen_bond_angstrom": 2.269, "share_of_its_oxygens_on_Si": 0.57, "share_of_its_oxygens_on_Hf": 0.61}}, "Si_O_Si_bridges": 39, "oxygens_on_one_Si": 18, "O_O_bonds": 0}, "structure_from_the_learned_potentials": {"cell_angstrom": [10.5, 10.5, 30.0], "elements": "Si O O Si Si O O O O Si O O O Si O Si O Si O O O O Si O Si Si Si Si O O Si O O O Si Si Si Si O O O O Si O O O Si O O O O O O O O Si O O O O O O O O O Si O Si O Si O Si O O O Hf O O Hf O Hf Hf Hf O O Hf Hf O Hf O O O Hf O Hf O O O O O Hf Hf O O Hf O Hf O O O O O O Hf Hf O O Hf O O O O O Hf O Hf O O O Hf O Hf O O O Hf Hf O O Hf O O O O O O Gd O Gd O O Dy Gd O O O Dy O O O Dy Dy Gd O", "tags": "01111010111010101101110001110011001101001000010100111111110111100010000121221121212121122221121111212221221111211112212212112222221221121211212111111111111111111111", "positions_angstrom": [[6.169, 8.598, 8.822], [0.934, 10.386, 11.608], [9.901, 3.197, 9.949], [9.952, 10.019, 11.161], [0.002, 8.773, 16.306], [3.147, 6.063, 7.063], [3.299, 7.154, 14.603], [7.966, 6.501, 6.319], [5.399, 7.937, 10.082], [7.768, 6.117, 11.906], [9.924, 3.105, 12.627], [3.481, 0.656, 8.482], [7.081, 7.548, 15.916], [1.668, 5.991, 7.753], [6.202, 5.865, 11.575], [1.436, 3.488, 6.454], [7.877, 0.19, 14.843], [1.81, 0.252, 12.916], [7.749, 8.847, 9.013], [3.858, 3.336, 18.628], [4.989, 1.101, 10.517], [1.979, 7.202, 12.063], [9.06, 3.06, 6.799], [9.16, 4.525, 7.444], [2.323, 1.757, 8.67], [10.111, 4.035, 11.302], [5.877, 2.743, 13.398], [2.089, 6.137, 10.811], [2.502, 4.258, 5.44], [5.231, 5.897, 5.663], [8.836, 7.897, 9.697], [0.842, 4.611, 14.813], [0.892, 1.212, 9.192], [1.892, 6.64, 9.233], [4.952, 6.831, 11.182], [2.102, 4.583, 15.774], [6.396, 6.218, 6.807], [3.039, 7.864, 13.174], [6.425, 4.864, 7.744], [9.197, 1.808, 7.833], [8.8, 4.996, 11.413], [5.918, 7.503, 7.662], [6.14, 3.351, 7.167], [2.119, 2.193, 7.118], [5.834, 2.175, 8.236], [2.955, 2.628, 9.986], [3.899, 4.96, 6.09], [4.518, 7.748, 12.452], [10.445, 3.09, 5.859], [4.702, 3.563, 6.418], [10.141, 8.51, 14.774], [2.925, 1.29, 12.346], [0.987, 4.952, 11.154], [1.951, 3.275, 16.817], [3.712, 5.836, 10.796], [3.873, 2.046, 11.267], [2.582, 9.408, 13.417], [9.163, 0.698, 10.336], [7.493, 2.953, 6.284], [4.766, 3.04, 12.212], [8.158, 7.448, 11.089], [10.111, 8.747, 10.177], [5.181, 2.05, 14.729], [9.209, 6.753, 8.65], [0.376, 6.528, 6.832], [5.028, 0.92, 8.901], [9.023, 9.944, 12.496], [9.854, 1.72, 9.315], [5.696, 10.062, 8.401], [9.309, 6.097, 7.202], [1.32, 4.409, 7.813], [8.149, 6.836, 16.91], [7.327, 10.165, 22.742], [7.3, 8.991, 18.888], [2.074, 2.429, 24.507], [5.578, 3.801, 23.032], [5.22, 0.889, 17.127], [9.09, 8.849, 20.897], [3.829, 6.384, 24.135], [3.338, 0.586, 19.616], [2.077, 3.799, 23.034], [8.856, 1.305, 13.489], [9.076, 9.051, 23.035], [0.694, 1.014, 19.024], [5.58, 5.239, 24.558], [2.051, 10.124, 18.38], [0.246, 7.616, 20.471], [7.326, 7.639, 22.55], [0.329, 6.386, 24.135], [0.324, 7.638, 22.55], [9.077, 7.68, 24.508], [9.529, 7.698, 17.102], [0.159, 2.314, 20.412], [5.579, 10.489, 24.557], [1.941, 4.537, 18.748], [7.114, 1.856, 12.806], [8.959, 6.365, 20.73], [5.706, 1.178, 20.496], [2.074, 7.679, 24.51], [7.583, 1.279, 18.475], [2.076, 9.05, 23.036], [7.329, 6.386, 24.134], [3.822, 7.638, 22.551], [0.789, 0.897, 14.022], [0.327, 1.136, 24.132], [0.327, 10.163, 22.744], [3.957, 2.274, 20.453], [5.525, 8.794, 20.888], [8.341, 5.342, 16.255], [1.58, 8.7, 16.706], [0.323, 2.387, 22.548], [7.327, 3.96, 19.065], [0.036, 3.575, 18.777], [9.097, 4.996, 19.321], [7.325, 7.624, 20.336], [9.077, 10.489, 24.558], [3.821, 2.387, 22.549], [5.423, 4.814, 18.845], [0.329, 4.915, 22.745], [2.078, 10.488, 24.559], [2.05, 3.326, 20.699], [5.574, 2.43, 24.503], [0.572, 5.942, 19.372], [3.931, 7.528, 20.4], [2.08, 5.238, 24.56], [3.828, 1.136, 24.133], [9.074, 2.43, 24.504], [3.828, 4.914, 22.744], [5.575, 7.68, 24.506], [9.078, 3.801, 23.032], [5.479, 3.659, 20.827], [7.328, 1.137, 24.131], [3.826, 10.163, 22.745], [9.094, 3.672, 20.912], [5.011, 6.109, 17.367], [5.577, 9.051, 23.034], [4.054, 2.378, 16.496], [7.323, 2.39, 22.548], [7.803, 6.458, 18.473], [7.349, 2.315, 20.312], [9.078, 5.239, 24.558], [3.636, 4.304, 15.304], [7.328, 4.916, 22.742], [0.497, 8.928, 19.042], [2.13, 8.37, 20.952], [10.078, 10.29, 16.829], [9.152, 10.195, 19.001], [2.548, 0.816, 16.796], [3.334, 7.42, 16.741], [3.718, 8.655, 18.619], [5.786, 3.59, 16.882], [7.119, 1.743, 16.377], [8.15, 8.61, 14.168], [2.035, 5.704, 16.986], [3.323, 5.775, 19.566], [9.024, 1.166, 20.644], [0.584, 1.613, 16.09], [8.066, 6.421, 13.462], [9.097, 2.483, 15.228], [5.726, 6.361, 20.176], [5.509, 10.207, 18.937], [5.781, 5.326, 15.475], [9.216, 4.571, 14.391], [6.679, 4.056, 13.961]]}, "structure_after_r2SCAN": {"cell_angstrom": [10.5, 10.5, 30.0], "elements": "Si O O Si Si O O O O Si O O O Si O Si O Si O O O O Si O Si Si Si Si O O Si O O O Si Si Si Si O O O O Si O O O Si O O O O O O O O Si O O O O O O O O O Si O Si O Si O Si O O O Hf O O Hf O Hf Hf Hf O O Hf Hf O Hf O O O Hf O Hf O O O O O Hf Hf O O Hf O Hf O O O O O O Hf Hf O O Hf O O O O O Hf O Hf O O O Hf O Hf O O O Hf Hf O O Hf O O O O O O Gd O Gd O O Dy Gd O O O Dy O O O Dy Dy Gd O", "tags": "01111010111010101101110001110011001101001000010100111111110111100010000121221121212121122221121111212221221111211112212212112222221221121211212111111111111111111111", "positions_angstrom": [[6.169, 8.598, 8.822], [1.032, 10.388, 11.552], [9.84, 3.222, 9.92], [10.04, 10.021, 11.134], [-0.032, 8.818, 16.204], [3.147, 6.063, 7.063], [3.413, 7.139, 14.526], [7.966, 6.501, 6.319], [5.39, 7.929, 10.059], [7.726, 6.089, 11.889], [10.052, 2.992, 12.546], [3.481, 0.656, 8.482], [7.134, 7.53, 15.77], [1.668, 5.991, 7.753], [6.231, 5.764, 11.362], [1.436, 3.488, 6.454], [7.872, 0.286, 14.739], [1.868, 0.268, 12.895], [7.749, 8.847, 9.013], [3.962, 3.53, 18.383], [4.981, 1.07, 10.514], [2.033, 7.198, 12.029], [9.06, 3.06, 6.799], [9.16, 4.525, 7.444], [2.323, 1.757, 8.67], [10.165, 4.0, 11.294], [6.004, 2.742, 13.25], [2.105, 6.121, 10.791], [2.502, 4.258, 5.44], [5.231, 5.897, 5.663], [8.848, 7.902, 9.694], [0.914, 4.64, 14.505], [0.892, 1.212, 9.192], [1.892, 6.64, 9.233], [4.969, 6.759, 11.094], [2.149, 4.648, 15.483], [6.396, 6.218, 6.807], [3.116, 7.86, 13.112], [6.425, 4.864, 7.744], [9.197, 1.808, 7.833], [8.903, 5.0, 11.66], [5.918, 7.503, 7.662], [6.14, 3.351, 7.167], [2.119, 2.193, 7.118], [5.834, 2.175, 8.236], [2.97, 2.638, 9.969], [3.899, 4.96, 6.09], [4.6, 7.65, 12.406], [10.445, 3.09, 5.859], [4.702, 3.563, 6.418], [10.021, 8.309, 14.749], [2.961, 1.358, 12.365], [1.014, 4.933, 11.109], [2.077, 3.363, 16.567], [3.716, 5.781, 10.738], [3.902, 2.068, 11.25], [2.688, 9.416, 13.331], [9.198, 0.672, 10.32], [7.493, 2.953, 6.284], [4.864, 3.083, 12.097], [8.203, 7.408, 11.09], [10.139, 8.736, 10.158], [5.266, 2.054, 14.552], [9.209, 6.753, 8.65], [0.376, 6.528, 6.832], [5.028, 0.92, 8.901], [9.146, 9.964, 12.481], [9.854, 1.72, 9.315], [5.696, 10.062, 8.401], [9.309, 6.097, 7.202], [1.32, 4.409, 7.813], [8.203, 6.921, 16.805], [7.396, 10.271, 22.458], [7.29, 9.043, 18.647], [2.143, 2.536, 24.224], [5.647, 3.907, 22.748], [5.263, 1.06, 16.973], [9.13, 8.933, 20.636], [3.898, 6.49, 23.851], [3.341, 0.781, 19.438], [2.146, 3.906, 22.751], [8.977, 1.333, 13.446], [9.146, 9.157, 22.751], [0.727, 1.214, 18.592], [5.649, 5.345, 24.274], [2.14, 10.277, 18.185], [0.294, 7.726, 20.207], [7.395, 7.745, 22.267], [0.398, 6.492, 23.851], [0.393, 7.744, 22.266], [9.146, 7.787, 24.224], [9.473, 7.911, 17.207], [0.23, 2.444, 20.097], [5.648, 10.595, 24.274], [2.01, 4.676, 18.478], [7.261, 1.898, 12.646], [9.01, 6.479, 20.384], [5.754, 1.336, 20.268], [2.143, 7.785, 24.226], [7.578, 1.34, 18.276], [2.145, 9.156, 22.752], [7.398, 6.492, 23.85], [3.891, 7.744, 22.268], [0.812, 0.867, 13.988], [0.396, 1.243, 23.849], [0.396, 10.27, 22.46], [4.042, 2.46, 20.187], [5.584, 8.913, 20.648], [8.805, 5.461, 16.312], [1.554, 8.786, 16.545], [0.392, 2.494, 22.264], [7.43, 3.986, 18.765], [0.107, 3.695, 18.455], [9.163, 5.097, 18.985], [7.343, 7.698, 20.095], [9.146, 10.595, 24.274], [3.89, 2.494, 22.265], [5.599, 4.958, 18.543], [0.398, 5.021, 22.461], [2.147, 10.594, 24.275], [2.11, 3.477, 20.415], [5.644, 2.537, 24.22], [0.632, 6.041, 19.13], [3.986, 7.669, 20.16], [2.149, 5.344, 24.276], [3.897, 1.243, 23.849], [9.144, 2.537, 24.22], [3.897, 5.02, 22.461], [5.644, 7.786, 24.222], [9.147, 3.908, 22.748], [5.58, 3.805, 20.559], [7.397, 1.243, 23.847], [3.896, 10.27, 22.461], [9.203, 3.803, 20.608], [5.085, 6.19, 17.075], [5.646, 9.158, 22.75], [4.113, 2.476, 16.273], [7.392, 2.496, 22.264], [7.626, 6.462, 18.283], [7.427, 2.413, 20.064], [9.148, 5.345, 24.274], [3.676, 4.361, 14.983], [7.397, 5.022, 22.458], [0.615, 9.123, 18.882], [2.186, 8.468, 20.712], [10.041, 10.363, 16.565], [9.162, 10.246, 18.723], [2.631, 0.897, 16.587], [3.316, 7.482, 16.694], [3.795, 8.858, 18.434], [5.835, 3.757, 16.576], [7.156, 1.912, 16.204], [8.05, 8.684, 14.046], [2.003, 5.758, 16.693], [3.314, 6.058, 19.135], [9.129, 1.294, 20.357], [0.607, 1.724, 16.101], [7.749, 6.449, 13.454], [9.173, 2.56, 15.129], [5.716, 6.465, 19.962], [5.574, 10.347, 18.738], [5.614, 5.48, 15.096], [9.235, 4.665, 14.29], [6.775, 4.048, 13.878]]}, "notes_on_the_results": {"known_limit": "Where our DFT code holds a lanthanide's 4f shell in the core, it uses pslibrary's PAW files with an added f projector. That projector was set by agreement with VASP, so a repeat in VASP isn't wholly independent. "}, "run_times": ["melt and quench of 2 cells with the learned potential PET-MAD, 64 runs (164 atoms): 2,118 to 5,476 s each on 4 vCPUs (AMD EPYC, Intel Xeon).", "r²SCAN relaxation in VASP, 128 runs (164 atoms): 1,031 to 5,583 s each on 16 vCPUs (AMD EPYC, Intel Xeon).", "HSE06 single point in VASP, 4 runs (164 atoms): 1,487 to 2,239 s each on 16 vCPUs (AMD EPYC)."]}